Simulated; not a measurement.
{"formula": "Cs2BaPaSe4", "space_group": "P2/m", "property": "band gap", "method": {"name": "HSE06, without phonons or spin–orbit coupling", "program": "dft", "known_error": "We have no test on such magnets, and in our tests on four magnetic dioxides of actinides HSE06 missed the measured gap by 0.3 eV on average."}, "notes": ["Whether the gap is direct is judged in the zone of the magnetic cell, which is twice as large as the crystal's primitive cell and folds its bands.", "Spin–orbit coupling, which is left out, splits a partly filled f shell, and may change this gap markedly.", "The remaining notes are on the crystal's structure and ground state.", "Few compounds of Pa have been made, so a missing competing phase is likelier than usual.", "A partly filled 5f shell has several states in r²SCAN, and a calculation can end in one that is up to 0.1 eV per atom above the lowest, with another gap and another ranking of the magnetic orders.", "r²SCAN puts the filled 5f levels of protactinium too high and the empty ones too low, so the real gap may be much wider than r²SCAN's.", "r²SCAN+rVV10 can choose the wrong magnetic order, or give one to a crystal that really has none."], "caution": "The crystal's structure or ground state is in some doubt; see the notes after the results.", "values": {"band_gap_eV": 2.21, "gap_type": "direct", "least_direct_gap_eV": 2.21, "band_gap_with_spin_orbit_eV": null}, "structure": {"cell": {"a": 7.944, "b": 4.472, "c": 8.675, "beta": 107.16}, "sites": [["Cs", "1a", 0, 0, 0], ["Cs", "1e", 0.5, 0.5, 0], ["Ba", "1f", 0, 0.5, 0.5], ["Pa", "1g", 0.5, 0, 0.5], ["Se", "2m", 0.2698, 0, 0.696], ["Se", "2n", 0.2969, 0.5, 0.3107]], "relaxed_in": "r²SCAN+rVV10", "starting_structure": "a calculated one from the Alexandria database"}, "ground_state": {"method": "r²SCAN+rVV10", "program": "dft", "energy_above_hull_meV_per_atom": 0, "band_gap_eV": 0.85, "band_gap_with_spin_orbit_eV": 0.69, "magnetic_order": "antiferromagnetic", "kind_of_order_is_decided_in_this_method": false}, "notes_on_the_results": {"notes": ["HSE06 with spin–orbit coupling isn't set up here for magnets. The change that the coupling makes in r²SCAN+rVV10 would leave a gap of 2.05 eV, but what it does to this partly filled shell there needn't hold in HSE06.", "The remaining notes are on the crystal's structure and ground state.", "The ground state's moments on protactinium are the spins alone, without the orbital moments that spin–orbit coupling brings. The real moments on protactinium, and their order, may be quite different, or they may vanish.", "The magnetic order is undecided, since the lowest states are too close to rank with confidence.", "The gap depends on the order: in r²SCAN+rVV10 and on the same k-points, another state, with a net moment of 1.0 μB per formula unit, has a gap that is 0.13 eV narrower."]}, "run_times": {"this_property": ["HSE06 single point with band energies, 2 runs (16 atoms, 20 k-points, bands at 9 k-points, spin-polarised): 10 to 11 min each on 32 vCPUs (Intel Xeon).", "PBEsol+U single point, 3 runs (16 atoms, 6 k-points, spin-polarised): 19 s to 1.7 min each on 4 vCPUs (Intel Xeon), summing to 2.6 min.", "PBEsol+U search for the lowest filling of the orbitals (16 atoms, 6 k-points, spin-polarised, light settings): 6.0 min on 4 vCPUs (Intel Xeon).", "Together these used 12 vCPU-hours."]}}